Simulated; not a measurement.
{"formula": "C12H8CdN4O2", "space_group": "P2_1/c", "property": "relaxed structure and formation energy", "method": {"name": "r²SCAN+rVV10", "program": "dft", "known_error": "On molecular and organic crystals with hydrogen in our tests, none with a Hubbard U, it put 14 formation energies 0.1 eV per atom below their measured enthalpies, and made volumes 5% too small, on average. Its competing phases and elements may have used one too. Put on one zero, their energies agreed within 0.13 meV per atom in nine of ten, but about one magnetic run in fifty ended in another state."}, "notes": ["The hull is built from a list of measured and predicted phases of these elements, in the same method. Most of those were relaxed by a learned potential and then loosely by DFT, which in a few left the potential's cell as it was.", "The formation energy leaves out zero-point energy, which matters with so much hydrogen.", "An organic compound can lie far above the hull and still keep, since its bonds change only over high barriers.", "The groups are judged by their atoms' distances, and leave out bonds to metals.", "A label such as C1 counts that element's sites, in the structure's order.", "The formation energy is relative to hcp Cd, graphite, O₂ molecules, N₂ molecules and H₂ molecules.", "Our list of phases has no other structure of this formula, so none was compared.", "The gap in r²SCAN+rVV10 is typically 20 to 30% too narrow, by our tests."], "caution": "Some of these results are doubtful; see the notes after them.", "values": {"formation_energy_eV_per_atom": -0.111, "energy_above_hull_meV_per_atom": 232, "cohesive_energy_eV_per_atom": 5.2, "band_gap_eV": 2.18, "gap_is_direct": false, "least_direct_gap_eV": 2.19, "density_g_per_cm3": 2.02, "volume_Å3_per_atom": 10.76, "magnetic_order": "none", "covalent_groups_of_non_metals_per_formula_unit": {"C12H8N4O2": 1}, "dimensions_of_bonding": 3, "is_polar": false, "nearest_neighbours_Å": {"C–H": 1.08, "C–O": 1.27, "C–N": 1.33, "C–C": 1.38, "Cd–N": 2.3}, "neighbours": {"Cd": "4 N (2 at 2.30 and 2 at 2.45 Å) and 2 O at 2.31 Å [CdN₄O₂ octahedron, angles 71 to 109°]", "C1 and C3": "1 H at 1.09 Å, 1 N at 1.34 Å and 1 C at 1.38 Å (N–C–C 123°)", "C2 and C5": "1 H at 1.08 Å and 2 C at 1.38 to 1.39 Å (C–C–C 119°)", "C4": "3 C (2 at 1.39 and 1 at 1.48 Å)", "C6": "1 O at 1.27 Å, 1 N at 1.33 Å (O–C–N 127°) and 1 C at 1.48 Å", "O": "1 C at 1.27 Å and 1 Cd at 2.31 Å (C–O–Cd 109°)", "N1": "2 C at 1.34 Å (118° apart) and 1 Cd at 2.45 Å", "N2": "1 C at 1.33 Å, 1 N at 1.38 Å (C–N–N 114°) and 1 Cd at 2.30 Å", "H1, H2, H3 and H4": "1 C at 1.08 to 1.09 Å"}, "lowest_mixture_of_other_formulas": [{"formula": "C", "share_of_atoms": 0.389}, {"formula": "NH4CH2O2N", "space_group": "Ibam", "share_of_atoms": 0.204, "formation_energy_eV_per_atom": -0.731, "structure_is_from": "the Materials Project"}, {"formula": "C3H6N6", "space_group": "P2_1/c", "share_of_atoms": 0.185, "formation_energy_eV_per_atom": -0.23}, {"formula": "NH3", "space_group": "P2_13", "share_of_atoms": 0.148, "formation_energy_eV_per_atom": -0.365, "structure_is_from": "the Materials Project"}, {"formula": "CdO", "space_group": "Fm-3m", "share_of_atoms": 0.074, "formation_energy_eV_per_atom": -1.313, "structure_is_from": "the Materials Project"}], "energy_above_that_mixture_meV_per_atom": 232}, "structure": {"cell": {"a": 5.26, "b": 10.531, "c": 10.496, "beta": 87.57}, "sites": [["Cd", "2a", 0, 0, 0], ["C", "4e", 0.0895, 0.2356, 0.1833], ["C", "4e", 0.2263, 0.1809, 0.7556], ["C", "4e", 0.2573, 0.0631, 0.2837], ["C", "4e", 0.3877, 0.2291, 0.8457], ["C", "4e", 0.4055, 0.1394, 0.3582], ["C", "4e", 0.4568, 0.644, 0.576], ["O", "4e", 0.2296, 0.6767, 0.556], ["N", "4e", 0.1023, 0.1094, 0.197], ["N", "4e", 0.4266, 0.0387, 0.9635], ["H", "4e", 0.0342, 0.7313, 0.89], ["H", "4e", 0.2094, 0.0793, 0.742], ["H", "4e", 0.2636, 0.5396, 0.7923], ["H", "4e", 0.4662, 0.5986, 0.0749]], "relaxed_in": "r²SCAN+rVV10", "before_relaxation": {"source": "a measured one from the Crystallography Open Database", "space_group": "P2_1/c", "cell": {"a": 5.29, "b": 10.744, "c": 10.772, "beta": 90.29}, "sites": [["Cd", "2a", 0, 0, 0], ["C", "4e", 0.0854, 0.2366, 0.1811], ["C", "4e", 0.2172, 0.1797, 0.7545], ["C", "4e", 0.2643, 0.0711, 0.2815], ["C", "4e", 0.3818, 0.2246, 0.845], ["C", "4e", 0.4063, 0.1467, 0.3577], ["C", "4e", 0.4614, 0.6385, 0.5775], ["O", "4e", 0.2296, 0.6677, 0.5623], ["N", "4e", 0.1055, 0.1132, 0.1939], ["N", "4e", 0.4207, 0.0397, 0.9647], ["H", "4e", 0.0221, 0.7323, 0.88], ["H", "4e", 0.196, 0.0945, 0.7435], ["H", "4e", 0.2795, 0.5145, 0.7914], ["H", "4e", 0.4839, 0.6128, 0.0836]]}}, "measured": ["Measured at an unlisted temperature: a = 5.290 Å, b = 10.744 Å, c = 10.772 Å and β = 90.29° (Inorganic Chemistry, 2009; COD 4302918). The relaxed volume is 5.1% smaller. In the measured cell, the relaxed fractional coordinates put every atom but H within 0.12 Å of its measured place, and every H within 0.29 Å. A measured place of H is often rough, above all where it was found with X-rays, which hardly see H and put it too near the atom that it is bonded to."], "notes_on_the_results": {"notes": ["DFT reaches this structure both by itself and after a learned potential has taken the relaxation's first steps. No distortion of lower symmetry was looked for, except any that an order of spins or orbitals brings, so the crystal may be unstable against one.", "Its volume ends 5% smaller than in the measured structure from which it began.", "No moments survive from a start with parallel spins.", "The band gap is indirect, from Γ to the zone-boundary point k = (0.5, 0, 0). The least direct gap lies at Γ. Here k is in the reciprocal axes of the conventional cell."]}, "run_times": {"relaxation_and_ground_state": ["The learned potential PET-MAD, first guess at the structure, which DFT may not use (54 atoms): 21 s on 4 vCPUs (Intel Xeon).", "r²SCAN+rVV10 single point, 3 runs (54 atoms): from 11 s (20 k-points, spin-polarised) to 20 s (72 k-points) on 16 vCPUs (AMD EPYC), summing to 44 s.", "r²SCAN+rVV10 relaxation, 3 runs (54 atoms): from 10 s (20 k-points, 2 steps) to 30 s (16 k-points, 12 steps) on 16 vCPUs (AMD EPYC), summing to 55 s.", "r²SCAN+rVV10 single point with band energies, 2 runs (54 atoms, 20 k-points): 11 s (bands at 20 k-points) and 27 s (bands at 68 k-points) on 16 vCPUs (AMD EPYC).", "Together these used 38 vCPU-minutes."]}}